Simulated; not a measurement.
{"formula": "CaMn(HAsO4)2·2H2O", "space_group": "P-1", "property": "electric field gradients and quadrupole couplings", "method": {"name": "r²SCAN+U+rVV10 (U = 1.7 eV on Mn)", "program": "dft", "known_error": "In our tests on 74 crystals, none a known magnet or with a U, 83 quadrupole couplings lay typically 10% from the measured ones, but small ones can be far off, and in four salts with nearly degenerate d orbitals Fe's Mössbauer splittings were mostly 1.6 to 3 times too large."}, "notes": ["The gradients are for atoms at rest. Vzz is the tensor's principal value of largest size. A coupling is the size of eQVzz/h, for the isotope's tabulated quadrupole moment Q (Stone, IAEA, INDC(NDS)-0833, 2021). A site's number counts its element's sites in the structure's order.", "The gradients are those of the magnetic state, whose order, uneven filling of the orbitals or slight distortion can give a site a gradient or an asymmetry that the structure's symmetry forbids. Where it makes a site's atoms differ, the largest is given. An NQR line leaves out the hyperfine field of that order, which would split it.", "Our tests had no ²H. Where water or a CH₃, NH₃ or NH₄ group turns, a measured coupling is an average, and can be far smaller.", "The remaining notes are on the crystal's structure and ground state.", "In our tests on oxides of divalent Mn or Ni, the gap in r²SCAN with a U was mostly too narrow, by up to 1.8 eV.", "r²SCAN+U+rVV10 can choose the wrong magnetic order, or give one to a crystal that really has none."], "caution": "Some of these results are doubtful; see the notes after them.", "values": {"sites": {"Ca": {"Vzz_1e21_V_per_m2": 2.52, "asymmetry": 0.85, "isotope": "43Ca", "quadrupole_coupling_size_MHz": 2.49, "highest_NQR_line_MHz": 0.492}, "Mn": {"Vzz_1e21_V_per_m2": 2.72, "asymmetry": 0.15, "isotope": "55Mn", "quadrupole_coupling_size_MHz": 21.7, "highest_NQR_line_MHz": 6.47}, "H1": {"Vzz_1e21_V_per_m2": 3.77, "asymmetry": 0.13, "isotope": "2H", "quadrupole_coupling_size_MHz": 0.261, "highest_NQR_line_MHz": 0.204}, "H2": {"Vzz_1e21_V_per_m2": 2.3, "asymmetry": 0.15, "isotope": "2H", "quadrupole_coupling_size_MHz": 0.159, "highest_NQR_line_MHz": 0.126}, "H3": {"Vzz_1e21_V_per_m2": 3.86, "asymmetry": 0.12, "isotope": "2H", "quadrupole_coupling_size_MHz": 0.267, "highest_NQR_line_MHz": 0.208}, "H4": {"Vzz_1e21_V_per_m2": 2.55, "asymmetry": 0.1, "isotope": "2H", "quadrupole_coupling_size_MHz": 0.176, "highest_NQR_line_MHz": 0.137}, "H5": {"Vzz_1e21_V_per_m2": 3.49, "asymmetry": 0.11, "isotope": "2H", "quadrupole_coupling_size_MHz": 0.241, "highest_NQR_line_MHz": 0.187}, "H6": {"Vzz_1e21_V_per_m2": 3.56, "asymmetry": 0.11, "isotope": "2H", "quadrupole_coupling_size_MHz": 0.246, "highest_NQR_line_MHz": 0.191}, "As1": {"Vzz_1e21_V_per_m2": 8.4, "asymmetry": 0.23, "Vzz_axis": "towards a neighbouring O", "isotope": "75As", "quadrupole_coupling_size_MHz": 63.2, "highest_NQR_line_MHz": 31.9}, "As2": {"Vzz_1e21_V_per_m2": 9.04, "asymmetry": 0.13, "Vzz_axis": "towards a neighbouring O", "isotope": "75As", "quadrupole_coupling_size_MHz": 68.0, "highest_NQR_line_MHz": 34.1}, "O1": {"Vzz_1e21_V_per_m2": 12.8, "asymmetry": 0.21, "isotope": "17O", "quadrupole_coupling_size_MHz": 7.93, "highest_NQR_line_MHz": 2.36}, "O2": {"Vzz_1e21_V_per_m2": -14.3, "asymmetry": 0.77, "isotope": "17O", "quadrupole_coupling_size_MHz": 8.86, "highest_NQR_line_MHz": 2.44}, "O3": {"Vzz_1e21_V_per_m2": 13.0, "asymmetry": 0.2, "isotope": "17O", "quadrupole_coupling_size_MHz": 8.03, "highest_NQR_line_MHz": 2.39}, "O4": {"Vzz_1e21_V_per_m2": 12.9, "asymmetry": 0.09, "isotope": "17O", "quadrupole_coupling_size_MHz": 7.96, "highest_NQR_line_MHz": 2.38}, "O5": {"Vzz_1e21_V_per_m2": 11.9, "asymmetry": 0.9, "isotope": "17O", "quadrupole_coupling_size_MHz": 7.38, "highest_NQR_line_MHz": 1.98}, "O6": {"Vzz_1e21_V_per_m2": 13.5, "asymmetry": 0.32, "isotope": "17O", "quadrupole_coupling_size_MHz": 8.33, "highest_NQR_line_MHz": 2.45}, "O7": {"Vzz_1e21_V_per_m2": 13.1, "asymmetry": 0.27, "isotope": "17O", "quadrupole_coupling_size_MHz": 8.11, "highest_NQR_line_MHz": 2.4}, "O8": {"Vzz_1e21_V_per_m2": -11.6, "asymmetry": 0.87, "isotope": "17O", "quadrupole_coupling_size_MHz": 7.15, "highest_NQR_line_MHz": 1.93}, "O9": {"Vzz_1e21_V_per_m2": -13.0, "asymmetry": 0.86, "isotope": "17O", "quadrupole_coupling_size_MHz": 8.06, "highest_NQR_line_MHz": 2.18}, "O10": {"Vzz_1e21_V_per_m2": 12.6, "asymmetry": 0.1, "isotope": "17O", "quadrupole_coupling_size_MHz": 7.82, "highest_NQR_line_MHz": 2.34}}}, "structure": {"cell": {"a": 6.938, "b": 7.566, "c": 8.389, "alpha": 83.77, "beta": 82.16, "gamma": 81.4}, "sites": [["Ca", "2i", 0.1297, 0.393, 0.1711], ["Mn", "2i", 0.3348, 0.6545, 0.4228], ["H", "2i", 0.1483, 0.1048, 0.9444], ["H", "2i", 0.2432, -0.0336, 0.6857], ["H", "2i", 0.2213, 0.0175, 0.104], ["H", "2i", 0.2924, 1.0176, 0.341], ["H", "2i", 0.4245, 0.716, 0.0524], ["H", "2i", 0.5013, 0.9267, 0.2643], ["As", "2i", 0.1662, 0.2696, 0.5799], ["As", "2i", 0.3654, 0.6324, 0.8185], ["O", "2i", 0.0546, 0.6291, 0.3456], ["O", "2i", 0.1365, 0.1196, 0.0593], ["O", "2i", 0.1602, 0.1925, 0.402], ["O", "2i", 0.1799, 0.5276, 0.9102], ["O", "2i", 0.2333, 0.092, 0.7214], ["O", "2i", 0.3072, 0.765, 0.6534], ["O", "2i", 0.341, 0.403, 0.5729], ["O", "2i", 0.3627, 0.9101, 0.2867], ["O", "2i", 0.4166, 0.7836, 0.9462], ["O", "2i", 0.4222, 0.5092, 0.205]], "relaxed_in": "r²SCAN+U+rVV10 (U = 1.7 eV on Mn)", "starting_structure": "a measured one from the Crystallography Open Database"}, "ground_state": {"method": "r²SCAN+U+rVV10", "program": "dft", "energy_above_hull_meV_per_atom": 10, "magnetic_order": "antiferromagnetic"}, "notes_on_the_results": {"notes": ["By Löwdin's projections, As1's p orbital along the axis of Vzz holds 0.67 electrons, and the two across it 0.66 each on average; As2's p orbital along the axis of Vzz holds 0.66 electrons, and the two across it 0.67 each on average. These counts move charge from anions to cations, so they compare only between sites with like neighbours, and to about 0.03 electron. In our tests an imbalance of under 0.2 electron followed the gradient poorly.", "Where the asymmetry is near 1, Vzz's sign and axis say little."]}, "run_times": {"this_property": ["r²SCAN+U+rVV10 single point with electric field gradients (80 atoms, 48 k-points, spin-polarised): 2.3 min on 16 vCPUs (AMD EPYC).", "r²SCAN+U+rVV10 single point (80 atoms, 48 k-points, spin-polarised): 3.9 min on 16 vCPUs (AMD EPYC).", "Together these used 98 vCPU-minutes."]}}